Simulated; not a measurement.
{"formula": "C14H10N2O5Zn", "space_group": "P2/c", "property": "one free layer's structure and bands, and the energy to peel it off the crystal", "method": {"name": "r²SCAN+rVV10, with HSE06 for the gap that is marked so", "program": "dft", "known_error": "In our tests its exfoliation energies lay within the wide scatter of measurements for three crystals and 35% under the one measurement for a fourth, the gaps of 11 monolayers were on average a fifth narrower than tunnelling spectra give on a substrate (which itself narrows them), and the ionisation energies of three dichalcogenides were within 0.15 eV of the usual values on a substrate, so that with the narrow gaps their affinities came out 0.4 to 0.6 eV too large, while wide-gap BN's ionisation energy was 1.5 eV too small. Those tests were all without HSE06."}, "notes": ["Energies are for each Å² that the layer has in the crystal.", "The layers touch through hydrogen atoms and may be held by hydrogen bonds, which hold none of the crystals in our tests.", "Here k is in the reciprocal vectors of the layer's cell.", "The layer's values leave out spin–orbit coupling.", "The shortest contact between the crystal's layers is H–O.", "The layer was relaxed with about 14 Å of vacuum between its images, keeping its symmetry, and wasn't tested for distortions or unstable vibrations.", "The space group and the ground state are the bulk crystal's, as are the sizes of the errors in the later notes, though their warnings about the method hold for the layer too.", "The remaining notes are on the crystal's structure and ground state.", "The gap in r²SCAN+rVV10 is typically 20 to 30% too narrow, by our tests."], "caution": "Some of these results are doubtful; see the notes after them.", "structure": {"free_layer": {"layer_group_in_its_standard_setting": "p112/a", "cell": {"a": 6.213, "b": 14.599, "gamma": 101.52}, "columns": ["element", "x", "y", "height_Å"], "atoms": [["N", 0.5058, 0.5411, -0.202], ["N", 0.9942, 0.4589, -0.202], ["N", 0.0058, 0.5411, 0.202], ["N", 0.4942, 0.4589, 0.202], ["H", 0.5079, 0.3566, -4.165], ["H", 0.9921, 0.6434, -4.165], ["H", 0.6511, 0.0275, -3.739], ["H", 0.8489, 0.9725, -3.739], ["H", 0.0146, 0.8065, -3.374], ["H", 0.4854, 0.1934, -3.374], ["H", 0.5112, 0.4845, -2.507], ["H", 0.9888, 0.5155, -2.507], ["H", 0.5385, 0.7143, -0.671], ["H", 0.9615, 0.2857, -0.671], ["H", 0.0385, 0.7143, 0.671], ["H", 0.4615, 0.2857, 0.671], ["H", 0.0112, 0.4845, 2.507], ["H", 0.4888, 0.5155, 2.507], ["H", 0.5146, 0.8065, 3.374], ["H", 0.9855, 0.1934, 3.374], ["H", 0.1511, 0.0275, 3.739], ["H", 0.3489, 0.9725, 3.739], ["H", 0.0078, 0.3566, 4.165], ["H", 0.4922, 0.6434, 4.165], ["Zn", 0.75, 0.0, -1.141], ["Zn", 0.25, 0.0, 1.141], ["C", 0.0015, 0.6588, -3.103], ["C", 0.4985, 0.3412, -3.103], ["C", 0.0144, 0.7503, -2.667], ["C", 0.4856, 0.2497, -2.667], ["C", 0.5002, 0.4128, -2.192], ["C", 0.9998, 0.5872, -2.192], ["C", 0.0297, 0.7713, -1.307], ["C", 0.4703, 0.2287, -1.307], ["C", 0.0445, 0.8692, -0.825], ["C", 0.4555, 0.1308, -0.825], ["C", 0.0113, 0.6078, -0.823], ["C", 0.4887, 0.3922, -0.823], ["C", 0.0285, 0.6996, -0.39], ["C", 0.4715, 0.3004, -0.39], ["C", 0.5285, 0.6996, 0.39], ["C", 0.9715, 0.3004, 0.39], ["C", 0.5113, 0.6078, 0.823], ["C", 0.9887, 0.3922, 0.823], ["C", 0.5444, 0.8692, 0.825], ["C", 0.9556, 0.1308, 0.825], ["C", 0.5297, 0.7713, 1.307], ["C", 0.9703, 0.2287, 1.307], ["C", 0.0002, 0.4128, 2.192], ["C", 0.4998, 0.5872, 2.192], ["C", 0.5144, 0.7503, 2.667], ["C", 0.9856, 0.2497, 2.667], ["C", 0.5015, 0.6588, 3.103], ["C", 0.9985, 0.3412, 3.103], ["O", 0.75, 0.0, -3.209], ["O", 0.0073, 0.9306, -1.623], ["O", 0.4927, 0.0694, -1.623], ["O", 0.593, 0.8832, -0.403], ["O", 0.907, 0.1168, -0.403], ["O", 0.093, 0.8832, 0.403], ["O", 0.407, 0.1168, 0.403], ["O", 0.5073, 0.9306, 1.623], ["O", 0.9927, 0.0694, 1.623], ["O", 0.25, 0.0, 3.209]], "relaxed_in": "r²SCAN+rVV10"}, "bulk_crystal": {"cell": {"a": 14.438, "b": 6.375, "c": 6.872, "beta": 92.32}, "sites": [["N", "4g", 0.4602, 0.0347, 0.4785], ["H", "4g", 0.0286, 0.4076, 0.8481], ["H", "4g", 0.1754, 0.4722, 0.0578], ["H", "4g", 0.2904, 0.1204, 0.3953], ["H", "4g", 0.3341, 0.3927, 0.634], ["H", "4g", 0.4701, 0.3734, 0.099], ["Zn", "2e", 0, 0.1887, 0.25], ["C", "4g", 0.128, 0.0842, 0.9281], ["C", "4g", 0.2228, 0.1681, 0.9701], ["C", "4g", 0.2354, 0.3731, 0.038], ["C", "4g", 0.2994, 0.0389, 0.9474], ["C", "4g", 0.3244, 0.448, 0.0819], ["C", "4g", 0.3882, 0.1128, 0.9957], ["C", "4g", 0.4006, 0.3191, 0.0622], ["O", "2e", 0, 0.4971, 0.25], ["O", "4g", 0.0579, 0.1939, 0.9668], ["O", "4g", 0.1213, 0.097, 0.3537]], "relaxed_in": "r²SCAN+rVV10", "starting_structure": "a measured one from the Crystallography Open Database"}}, "values": {"exfoliation_energy_meV_per_Å2": null, "exfoliation_energy_without_relaxing_the_layer_meV_per_Å2": 35.1, "layer_band_gap_eV": null, "layer_spacing_in_the_crystal_Å": 6.38, "shortest_contact_between_layers_Å": 1.63}, "ground_state": {"method": "r²SCAN+rVV10", "program": "dft", "energy_above_hull_meV_per_atom": 231, "magnetic_order": "none"}, "notes_on_the_results": {"notes": ["The state of the free layer is in doubt, since its cell was still changing at our limit on its steps. So the relaxed layer's figures are unreliable, and none is given as a value. Its structure is given as its runs left it.", "The layer changes its shape when it's freed, with atoms moving by up to 1.0 Å.", "The layer's gap comes out indirect, with its valence top at k = (0.5, −0.5) and its conduction bottom at Γ, but by under 0.1 eV, too little for the method to settle.", "In HSE06, by the DFT code, at the same positions and without spin–orbit coupling, the layer's gap is 3.06 eV, direct or nearly so. The crystal's gap in HSE06 is 2.87 eV."]}, "run_times": {"this_property": ["r²SCAN+rVV10 single point, 5 runs (64 atoms): from 13 s (40 k-points) to 19 s (8 k-points, cell with vacuum) on 16 vCPUs (AMD EPYC), summing to 81 s.", "r²SCAN+rVV10 relaxation in a fixed cell, 12 runs (64 atoms, 8 k-points, cell with vacuum): from 32 s (6 steps) to 53 s (10 steps) on 16 vCPUs (AMD EPYC), summing to 8.4 min.", "r²SCAN+rVV10 single point with band energies, 2 runs (64 atoms, 8 k-points, cell with vacuum): 34 s (bands at 21 k-points) and 50 s (bands at 36 k-points) on 16 vCPUs (AMD EPYC).", "HSE06 single point with band energies, 2 runs (64 atoms): 23 s (3 k-points, bands at 2 k-points, cell with vacuum) and 31 s (18 k-points, bands at 4 k-points) on 32 vCPUs (AMD EPYC).", "Together these used 3.4 vCPU-hours."]}}